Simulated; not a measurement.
{"material": "amorphous SiO₂/largely crystalline HfO₂ with an oxide layer of 75% Be and 25% Sr", "family": "dipole layers between amorphous silica and largely crystalline hafnia", "design": {"dopant": "Be", "codopant": "Sr", "share": 25}, "added_cations_1e14_per_cm2": {"Be": 5.44, "Sr": 1.81}, "method": "Learned potentials made this structure. NEP89 quenched the two films, and PET-MAD relaxed them, and then, with every mass set to 25 u, melted the middle of the stack at 5000 K, held it at 3200 K for 4.5 ps, cooled it to 1400 K in 9 ps and then to 100 K, and relaxed it. r²SCAN at 500 eV (PAW, Γ point, dipole correction) then relaxed it for up to 12 steps, towards 0.12 eV/Å. Atoms tagged 0 stayed where the potentials put them, and those tagged 2 moved as one body. The undoped stacks' and crystalline oxides' values were calculated beforehand in the DFT code, with the same PAW files. A threshold shift is the vacuum step of a blank, which is the same stack with a layer of HfO₂, less this stack's.", "check_against_measurements": "This method missed its check: for six elements, differences between mean shifts were 0.32 V off, where 0.25 was allowed and predicting no change gives 0.44. That supports a large change's direction, and not its size. The other quantities are unchecked. No measured shift was compared for Be. Measured with Sr alone, in other stacks: the most negative of five caps of unknown dose (Kirsch et al., Applied Physics Letters, 2008), whose shifts were 0.25 to 0.6 V in size (Sivasubramani et al., VLSI Symposium 2007).", "limits": "There is no silicon channel, gate metal or fixed charge, and the layer was put at the interface by hand. The potentials have no explicit long-range electrostatics. PET-MAD's energies favour large dipoles more than r²SCAN's do, so it probably exaggerates differences between layers. The slab's free faces can set its gap. The melt's height is fixed by an assumed volume for each oxide, which the added thickness mostly repeats.", "note": "This is one small glass. Its step scatters from glass to glass by 0.6 to 1.2 V, depending on the layer, so only the mean of many is a prediction. A state's shares are as the DFT code divides it among the atoms, and another division would give other shares.", "zero_of_the_shifts": "The blank only adds HfO₂ to HfO₂, which should shift nothing, yet its vacuum step lies 0.26 ± 0.05 V from that of the stack with no layer, for an unknown cause. So the zero of these shifts is unsure by about that much, and those from the blank were mostly more negative than the measured ones.", "threshold_shift_of_all_cells_V": {"mean": -0.321, "standard_error": 0.072, "cells": 128, "mean_from_the_stack_with_no_layer": -0.056}, "r2SCAN": {"vacuum_step_hafnia_less_silica_eV": -0.503, "slab_gap_eV": 3.89, "highest_filled_state_shares": {"O": 0.93, "Si": 0.0, "Hf": 0.04, "Be": 0.03, "Sr": 0.0}, "lowest_empty_state_shares": {"O": 0.41, "Si": 0.0, "Hf": 0.59, "Be": 0.0, "Sr": 0.0}, "threshold_shift_V": -1.319, "largest_force_left_eV_per_angstrom": 0.043, "dopants": {"Be": {"effective_coordination_number": 3.11, "oxygen_bond_angstrom": 1.557, "share_of_its_oxygens_on_Si": 0.29, "share_of_its_oxygens_on_Hf": 0.64}, "Sr": {"effective_coordination_number": 4.95, "oxygen_bond_angstrom": 2.562, "share_of_its_oxygens_on_Si": 0.73, "share_of_its_oxygens_on_Hf": 0.45}}, "Si_O_Si_bridges": 43, "oxygens_on_one_Si": 10, "O_O_bonds": 0}, "structure_from_the_learned_potentials": {"cell_angstrom": [10.5, 10.5, 28.0], "elements": "O O Si O O O O O O Si Si Si Si O O Si O Si O O O Si Si O O Si O O Si O O O O Si O Si Si O O Si O O O O O O O O Si O O O Si O O O O Si Si Si Si O Si Si O O O O O Si O O Hf O O Hf O Hf Hf O O O Hf Hf O O Hf O Hf O Hf O O O Hf O Hf O O O O O Hf O O O O O O O O O O O O O O O O Hf O O Hf Hf O O O Hf O O Hf Hf O O O Hf O O Hf Hf O Hf Hf Hf Be O Be Be Sr O O O Sr O Be O Be Be O O", "tags": "1100100101001000111011101110101010011110011010010110010101100001001110102121212121212111222222121111122122221112111121111112112222112222122121221111111111111111", "positions_angstrom": [[0.369, 3.338, 12.683], [4.786, 8.416, 10.042], [0.344, 5.976, 6.238], [9.718, 9.804, 5.426], [9.952, 2.862, 15.009], [4.152, 6.838, 7.924], [7.251, 0.693, 5.31], [10.117, 4.466, 10.478], [0.529, 8.757, 7.545], [5.864, 8.186, 11.296], [0.458, 9.596, 8.917], [3.5, 6.407, 6.497], [6.241, 5.224, 11.685], [6.832, 5.11, 6.788], [0.654, 3.058, 7.969], [5.507, 4.121, 6.656], [7.079, 0.207, 9.727], [9.022, 8.45, 10.813], [8.066, 5.628, 9.192], [6.113, 8.684, 7.93], [1.33, 2.562, 10.399], [5.666, 3.436, 9.634], [8.952, 5.556, 10.558], [4.323, 5.068, 6.04], [9.807, 9.328, 11.996], [0.988, 9.319, 11.89], [1.429, 4.83, 14.65], [5.189, 3.599, 8.164], [0.313, 2.07, 9.264], [5.562, 2.706, 5.784], [7.85, 5.272, 11.733], [8.28, 10.356, 7.514], [4.784, 1.531, 13.16], [6.818, 10.139, 8.197], [4.544, 0.043, 5.394], [0.965, 3.913, 11.28], [0.788, 3.412, 14.248], [5.805, 9.159, 12.6], [9.457, 9.192, 9.46], [5.759, 1.071, 5.947], [3.595, 9.379, 7.544], [5.782, 3.954, 12.619], [7.191, 2.906, 9.588], [9.48, 6.137, 7.167], [2.142, 4.926, 11.449], [8.721, 3.647, 7.518], [3.735, 7.748, 5.535], [1.35, 9.168, 10.267], [0.486, 8.895, 5.91], [9.366, 1.725, 10.033], [9.664, 6.97, 10.884], [1.92, 6.02, 6.715], [4.563, 8.34, 8.348], [7.207, 1.712, 11.88], [1.916, 9.595, 5.466], [5.622, 4.923, 10.233], [0.292, 7.362, 5.341], [6.222, 8.575, 14.157], [5.666, 2.371, 12.138], [8.717, 0.44, 6.042], [3.476, 9.358, 5.916], [0.119, 4.393, 5.759], [10.071, 3.192, 6.753], [7.777, 1.583, 10.29], [9.642, 1.796, 6.04], [0.574, 0.648, 8.541], [5.542, 6.68, 11.97], [1.636, 0.221, 12.373], [4.928, 2.418, 10.67], [8.234, 5.179, 7.655], [7.417, 8.239, 10.821], [5.866, 0.78, 7.544], [6.6, 5.858, 21.163], [8.395, 0.695, 16.968], [4.851, 6.971, 20.872], [6.439, 5.049, 17.037], [6.599, 4.485, 22.635], [4.863, 2.531, 18.64], [1.353, 3.194, 22.263], [6.55, 6.281, 19.066], [3.102, 4.485, 22.634], [6.912, 8.751, 18.285], [8.351, 8.444, 22.259], [2.956, 0.898, 13.651], [1.354, 9.7, 20.676], [8.243, 6.405, 17.05], [8.297, 2.444, 18.3], [4.809, 1.288, 16.954], [3.1, 5.858, 21.161], [3.1, 9.735, 22.635], [10.101, 0.611, 21.159], [10.101, 4.488, 22.636], [3.101, 2.044, 22.69], [6.601, 7.294, 22.688], [1.228, 7.085, 18.254], [1.352, 4.449, 20.679], [1.417, 8.503, 15.132], [2.923, 3.37, 18.76], [6.369, 5.323, 15.131], [4.612, 4.118, 17.279], [2.834, 10.083, 15.118], [8.349, 4.449, 20.68], [8.351, 3.194, 22.263], [10.083, 0.932, 19.073], [10.101, 2.046, 22.687], [3.1, 7.294, 22.686], [4.851, 1.723, 20.873], [10.101, 7.297, 22.687], [6.54, 1.003, 18.92], [10.034, 3.413, 18.408], [6.634, 3.511, 18.683], [8.349, 9.699, 20.675], [4.847, 7.889, 14.587], [10.126, 6.228, 19.095], [6.624, 9.863, 15.137], [9.927, 8.604, 18.261], [8.35, 6.974, 20.871], [3.107, 6.969, 19.077], [5.03, 6.703, 17.021], [6.393, 10.342, 17.192], [10.357, 9.766, 15.358], [4.572, 9.279, 17.544], [10.276, 10.303, 17.348], [6.601, 0.608, 21.162], [1.72, 8.997, 17.254], [3.173, 0.87, 19.07], [10.1, 9.737, 22.629], [1.352, 8.444, 22.259], [4.851, 9.696, 20.678], [1.352, 1.726, 20.872], [8.39, 7.398, 18.729], [1.141, 2.442, 18.825], [4.852, 4.447, 20.677], [6.602, 2.044, 22.689], [6.602, 9.735, 22.634], [4.852, 8.442, 22.261], [7.918, 3.488, 16.575], [8.351, 1.725, 20.871], [3.101, 0.608, 21.163], [3.103, 0.108, 17.227], [1.351, 6.974, 20.87], [4.995, 7.671, 18.725], [10.1, 5.86, 21.163], [4.852, 3.193, 22.261], [1.646, 5.783, 15.849], [0.358, 6.922, 16.16], [9.411, 6.29, 16.019], [8.902, 3.92, 15.455], [8.706, 0.644, 14.269], [2.748, 6.94, 15.437], [8.968, 5.372, 14.882], [7.48, 7.571, 14.079], [3.156, 6.15, 13.08], [1.318, 1.221, 17.187], [7.564, 6.089, 14.575], [1.939, 5.359, 17.347], [4.279, 7.153, 15.756], [3.168, 4.494, 17.714], [1.521, 8.25, 13.031], [2.018, 2.333, 14.448]]}, "structure_after_r2SCAN": {"cell_angstrom": [10.5, 10.5, 28.0], "elements": "O O Si O O O O O O Si Si Si Si O O Si O Si O O O Si Si O O Si O O Si O O O O Si O Si Si O O Si O O O O O O O O Si O O O Si O O O O Si Si Si Si O Si Si O O O O O Si O O Hf O O Hf O Hf Hf O O O Hf Hf O O Hf O Hf O Hf O O O Hf O Hf O O O O O Hf O O O O O O O O O O O O O O O O Hf O O Hf Hf O O O Hf O O Hf Hf O O O Hf O O Hf Hf O Hf Hf Hf Be O Be Be Sr O O O Sr O Be O Be Be O O", "tags": "1100100101001000111011101110101010011110011010010110010101100001001110102121212121212111222222121111122122221112111121111112112222112222122121221111111111111111", "positions_angstrom": [[0.187, 3.513, 12.596], [4.732, 8.435, 10.016], [0.344, 5.976, 6.238], [9.718, 9.804, 5.426], [9.761, 3.093, 14.929], [4.152, 6.838, 7.924], [7.251, 0.693, 5.31], [10.092, 4.558, 10.352], [0.529, 8.757, 7.545], [5.811, 8.219, 11.261], [0.458, 9.596, 8.917], [3.5, 6.407, 6.497], [6.196, 5.256, 11.684], [6.832, 5.11, 6.788], [0.654, 3.058, 7.969], [5.507, 4.121, 6.656], [7.066, 0.229, 9.718], [8.958, 8.497, 10.777], [8.02, 5.681, 9.166], [6.113, 8.684, 7.93], [1.281, 2.612, 10.405], [5.646, 3.465, 9.639], [8.905, 5.612, 10.534], [4.323, 5.068, 6.04], [9.701, 9.447, 11.915], [0.876, 9.449, 11.845], [1.219, 5.051, 14.546], [5.189, 3.599, 8.164], [0.299, 2.072, 9.264], [5.562, 2.706, 5.784], [7.807, 5.305, 11.7], [8.28, 10.356, 7.514], [4.68, 1.59, 13.131], [6.818, 10.139, 8.197], [4.544, 0.043, 5.394], [0.898, 4.002, 11.216], [0.6, 3.621, 14.162], [5.687, 9.268, 12.484], [9.442, 9.177, 9.409], [5.759, 1.071, 5.947], [3.595, 9.379, 7.544], [5.776, 3.958, 12.592], [7.175, 2.941, 9.61], [9.48, 6.137, 7.167], [2.108, 4.969, 11.413], [8.721, 3.647, 7.518], [3.735, 7.748, 5.535], [1.328, 9.197, 10.264], [0.486, 8.895, 5.91], [9.342, 1.739, 10.022], [9.6, 7.023, 10.907], [1.92, 6.02, 6.715], [4.563, 8.34, 8.348], [7.156, 1.717, 11.878], [1.916, 9.595, 5.466], [5.577, 4.952, 10.231], [0.292, 7.362, 5.341], [6.017, 8.759, 14.072], [5.608, 2.389, 12.118], [8.717, 0.44, 6.042], [3.476, 9.358, 5.916], [0.119, 4.393, 5.759], [10.071, 3.192, 6.753], [7.752, 1.604, 10.29], [9.642, 1.796, 6.04], [0.574, 0.648, 8.541], [5.509, 6.722, 11.952], [1.5, 0.372, 12.287], [4.894, 2.429, 10.642], [8.234, 5.179, 7.655], [7.356, 8.276, 10.77], [5.866, 0.78, 7.544], [6.269, 6.009, 21.002], [8.089, 0.907, 16.824], [4.52, 7.122, 20.711], [6.143, 5.258, 16.886], [6.267, 4.636, 22.474], [4.553, 2.755, 18.498], [1.021, 3.345, 22.102], [6.245, 6.474, 18.917], [2.77, 4.636, 22.473], [6.6, 8.96, 18.15], [8.02, 8.595, 22.098], [2.785, 1.103, 13.562], [1.022, 9.85, 20.515], [7.934, 6.645, 16.885], [7.996, 2.643, 18.157], [4.494, 1.505, 16.814], [2.768, 6.009, 21.0], [2.769, 9.886, 22.474], [9.77, 0.762, 20.998], [9.77, 4.638, 22.475], [2.77, 2.195, 22.529], [6.27, 7.445, 22.527], [0.908, 7.307, 18.135], [1.021, 4.6, 20.518], [1.137, 8.724, 15.038], [2.606, 3.574, 18.584], [6.096, 5.516, 14.972], [4.309, 4.34, 17.126], [2.567, 10.3, 15.0], [8.018, 4.6, 20.519], [8.02, 3.345, 22.102], [9.754, 1.131, 18.921], [9.77, 2.197, 22.526], [2.769, 7.445, 22.525], [4.52, 1.874, 20.712], [9.77, 7.448, 22.526], [6.221, 1.208, 18.777], [9.728, 3.609, 18.28], [6.327, 3.72, 18.52], [8.018, 9.85, 20.514], [4.613, 8.097, 14.458], [9.798, 6.425, 18.941], [6.364, 10.068, 15.028], [9.62, 8.806, 18.117], [8.019, 7.125, 20.71], [2.79, 7.213, 18.934], [4.761, 6.928, 16.884], [6.073, 10.547, 17.07], [10.077, 9.991, 15.217], [4.255, 9.49, 17.415], [9.967, 10.51, 17.208], [6.269, 0.759, 21.002], [1.41, 9.223, 17.133], [2.833, 1.071, 18.933], [9.769, 9.888, 22.468], [1.021, 8.595, 22.098], [4.519, 9.847, 20.517], [1.021, 1.877, 20.711], [8.077, 7.602, 18.589], [0.835, 2.637, 18.691], [4.521, 4.598, 20.516], [6.27, 2.195, 22.528], [6.27, 9.886, 22.473], [4.52, 8.593, 22.1], [7.659, 3.694, 16.431], [8.019, 1.876, 20.71], [2.769, 0.76, 21.002], [2.796, 0.331, 17.096], [1.019, 7.125, 20.71], [4.691, 7.88, 18.592], [9.769, 6.01, 21.002], [4.521, 3.344, 22.1], [1.378, 6.032, 15.734], [0.072, 7.146, 16.024], [9.13, 6.527, 15.882], [8.686, 4.136, 15.358], [8.427, 0.94, 14.212], [2.488, 7.187, 15.343], [8.723, 5.57, 14.769], [7.283, 7.769, 14.04], [3.004, 6.334, 13.026], [1.003, 1.428, 17.04], [7.323, 6.286, 14.497], [1.648, 5.596, 17.223], [4.005, 7.419, 15.65], [2.858, 4.703, 17.549], [1.37, 8.385, 12.974], [1.855, 2.559, 14.337]]}, "run_times": ["melt and quench of 2 cells with the learned potential PET-MAD, 64 runs (160 atoms): 2,404 to 5,234 s each on 4 vCPUs (AMD EPYC, Intel Xeon).", "r²SCAN relaxation, 128 runs (160 atoms): 104 to 851 s each on 16 vCPUs (AMD EPYC, Intel Xeon).", "HSE06 single point, 4 runs (160 atoms): 372 to 573 s each on 16 vCPUs (AMD EPYC, Intel Xeon)."]}